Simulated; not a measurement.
{"formula": "Pd6Ag5Bi", "space_group": "Immm", "property": "relaxed structure and formation energy", "method": {"name": "r²SCAN", "program": "our DFT code", "known_error": "On alloys and other crystals with few anions or none in our tests, it missed measured formation enthalpies by 0.05 eV per atom and volumes by 1.5% on average. Its competing phases and elements may have used any of our builds. Put on one zero, their energies agreed within 0.13 meV per atom in nine of ten, but about one magnetic run in fifty ended in another state."}, "notes": ["A learned potential took the relaxation's first steps, and DFT finished it. No distortion of lower symmetry was looked for, except any that an order of spins or orbitals brings, so the crystal may be unstable against one.", "The values with spin–orbit coupling rest on a further run, with no atom moved. All the others leave it out. In our tests on six compounds, our DFT code and VASP differed by 0.01 eV per atom on average in the coupling's effect on the formation energy.", "The hull is built from a list of measured and predicted phases of these elements, in the same method. Most of those were relaxed by a learned potential and then loosely by DFT, which in a few left the potential's cell as it was.", "In our tests the cohesive energies of 22 transition metals missed by 0.4 eV per atom on average, and a compound carries its elements' errors in proportion.", "Without spin–orbit coupling, which lowers free atoms of Tl, Pb, Bi and Po, the cohesive energy is too high.", "The states at the Fermi level are averaged over about 0.1 eV.", "A label such as Pd1 counts that element's sites, in the structure's order.", "The formation energy is relative to fcc Pd (ferromagnetic in r²SCAN, unlike the real metal; the moments lower that metal by about 10 meV per Pd atom), fcc Ag and rhombohedral Bi.", "Our list of phases has no other structure of this formula, so none was compared."], "structure": {"cell": {"a": 4.253, "b": 7.427, "c": 12.654}, "sites": [["Pd", "4g", 0, 0.2576, 0], ["Pd", "8l", 0, 0.2438, 0.3351], ["Ag", "2b", 0, 0.5, 0.5], ["Ag", "4i", 0, 0, 0.1627], ["Ag", "4j", 0.5, 0, 0.3191], ["Bi", "2c", 0.5, 0.5, 0]], "relaxed_in": "r²SCAN", "before_relaxation": {"source": "a calculated one from the Alexandria database", "space_group": "Immm", "cell": {"a": 4.301, "b": 7.5, "c": 12.78}, "sites": [["Pd", "4g", 0, 0.2584, 0], ["Pd", "8l", 0, 0.2437, 0.335], ["Ag", "2b", 0, 0.5, 0.5], ["Ag", "4i", 0, 0, 0.1627], ["Ag", "4j", 0.5, 0, 0.3198], ["Bi", "2c", 0.5, 0.5, 0]]}}, "values": {"formation_energy_eV_per_atom": -0.13, "energy_above_hull_meV_per_atom": 7, "cohesive_energy_eV_per_atom": 3.57, "band_gap_eV": 0.0, "states_at_fermi_level_per_eV_per_atom": 0.28, "unenhanced_sommerfeld_coefficient_mJ_per_K2_per_mol_of_atoms": 0.67, "density_g_per_cm3": 11.52, "volume_Å3_per_atom": 16.66, "magnetic_order": "none", "formation_energy_with_spin_orbit_eV_per_atom": -0.113, "band_gap_with_spin_orbit_eV": 0.0, "states_at_fermi_level_with_spin_orbit_per_eV_per_atom": 0.29, "dimensions_of_bonding": 3, "is_polar": false, "nearest_neighbours_Å": {"Pd–Ag": 2.73, "Pd–Bi": 2.76}, "neighbours": {"Pd1": "2 Bi at 2.79 Å, 6 Ag (2 at 2.81, 2 at 2.86 and 2 at 2.91 Å) and 4 Pd at 2.98 Å [cuboctahedron]", "Pd2": "7 Ag at 2.73 to 2.85 Å, 1 Bi at 2.76 Å and 4 Pd (2 at 2.98 and 2 at 3.03 Å) [cuboctahedron]", "Ag1": "8 Pd (4 at 2.82 and 4 at 2.86 Å) and 4 Ag at 2.96 Å [cuboctahedron]", "Ag2": "8 Pd (2 at 2.81, 2 at 2.83 and 4 at 2.85 Å) and 4 Ag (2 at 2.90 and 2 at 2.96 Å) [cuboctahedron]", "Ag3": "8 Pd (2 at 2.73, 4 at 2.80 and 2 at 2.91 Å), 2 Ag at 2.90 Å and 2 Bi at 3.12 Å [cuboctahedron]", "Bi": "8 Pd (4 at 2.76 and 4 at 2.79 Å) and 4 Ag at 3.12 Å [cuboctahedron]"}, "lowest_mixture_of_other_formulas": [{"formula": "Pd5Ag2Bi", "space_group": "I4/mmm", "share_of_atoms": 0.667, "formation_energy_eV_per_atom": -0.169, "structure_is_from": "Alexandria"}, {"formula": "PdAg3", "space_group": "P4/mmm", "share_of_atoms": 0.333, "formation_energy_eV_per_atom": -0.075, "structure_is_by_analogy": true}], "energy_above_that_mixture_meV_per_atom": 7}, "notes_on_the_results": {"notes": ["The relaxed crystal is itself among the listed phases, one from Alexandria.", "No lower state came from starting with parallel spins."]}, "run_times": {"relaxation_and_ground_state": ["The learned potential PET-MAD, first guess at the structure, which DFT may not use (12 atoms): 13 s on 4 vCPUs (AMD EPYC).", "Our DFT code, r²SCAN single point, 4 runs (12 atoms): from 13 s (48 k-points, spin-polarised) to 33 s (192 k-points, spin-polarised, light settings) on 4 vCPUs (AMD EPYC), summing to 92 s.", "Our DFT code, r²SCAN single point (12 atoms, 480 k-points): 13 s on 16 vCPUs (AMD EPYC).", "Our DFT code, r²SCAN relaxation (12 atoms, 225 k-points, 5 steps): 14 s on 16 vCPUs (AMD EPYC).", "Our DFT code, r²SCAN single point with band energies (12 atoms, 240 k-points, bands at 193 k-points): 22 s on 16 vCPUs (AMD EPYC).", "Our DFT code, r²SCAN single point with density of states (12 atoms, 135 k-points, 1,080-point k-mesh for the density of states): 16 s on 16 vCPUs (AMD EPYC).", "Our DFT code, r²SCAN+SOC single point with density of states (12 atoms, 135 k-points, 1,080-point k-mesh for the density of states): 51 s on 16 vCPUs (AMD EPYC).", "Together these used 38 vCPU-minutes."]}}